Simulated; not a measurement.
{"formula": "Zr3NiPd2Zn3", "space_group": "P-62m", "property": "plasma frequency and Fermi velocity", "method": {"name": "r²SCAN", "program": "The DFT code and BoltzTraP2 26.3.1", "known_error": "In our tests on 28 metals, its plasma frequencies missed the measured ones by 13% in the median and were mostly too high, most of all in the magnets Fe and FeSn, at 1.7 and 2.6 times the measured."}, "notes": ["BoltzTraP2 interpolated the bands from 294 irreducible k-points. The sums over the Fermi surface are at 300 K, without spin–orbit coupling. The plasma frequency is Drude's, unscreened. All electrons are taken to have one mean free path λ, which isn't calculated. Correlations that make electrons heavier are left out."], "values": {"plasma_frequency_eV": 3.47, "rms_fermi_velocity_1e5_m_per_s": 3.3, "resistivity_times_mean_free_path_1e-16_ohm_m2": 14.5, "lowest_plasma_frequency_eV": 2.87, "highest_plasma_frequency_eV": 4.44, "resistivity_times_mean_free_path_along_best_axis_1e-16_ohm_m2": 9.76, "resistivity_times_mean_free_path_along_worst_axis_1e-16_ohm_m2": 19.1}, "structure": {"cell": {"a": 7.015, "c": 3.522}, "sites": [["Zr", "3f", 0.3945, 0, 0], ["Ni", "1a", 0, 0, 0], ["Pd", "2d", "1/3", "2/3", 0.5], ["Zn", "3g", 0.7504, 0, 0.5]], "relaxed_in": "r²SCAN", "starting_structure": "a calculated one from the Open Quantum Materials Database"}, "ground_state": {"method": "r²SCAN", "program": "dft", "energy_above_hull_meV_per_atom": 26, "magnetic_order": "none"}, "notes_on_the_results": {"notes": ["The plasma frequency is 2.87 eV in the ab plane and 4.44 along c, with a root mean square of 3.47. On their own k-mesh, these sums have 0.71 states per eV and atom at the Fermi level.", "The resistivity times λ is 19.1 × 10⁻¹⁶ Ω m² in the ab plane and 9.76 along c, with a harmonic mean of 14.5."]}, "run_times": {"this_property": ["r²SCAN single point with band energies (9 atoms, 396 k-points, bands at 56 k-points): 24 s on 4 vCPUs (AMD EPYC).", "r²SCAN single point with band energies, 4 runs (9 atoms, 396 k-points): from 11 s (bands at 294 k-points) to 24 s (bands at 320 k-points) on 16 vCPUs (AMD EPYC), summing to 65 s.", "BoltzTraP2, band interpolation and Boltzmann transport, 3 runs (9 atoms, 6 bands): from 3 s (56 irreducible k-points) to 4 s (294 irreducible k-points) on 4 vCPUs (AMD EPYC), summing to 10 s.", "Together these used 20 vCPU-minutes."]}}